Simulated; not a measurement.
{"formula": "V3Al", "space_group": "Pm-3n", "property": "vacancy", "of": {"defect": "V vacancy", "charge": 0}, "method": {"name": "r²SCAN supercell, relaxed in a fixed cell", "program": "dft", "known_error": "In 25 pure metals the vacancy's energy was 0.3 eV from the measured one on average and up to 1.1 eV off; no alloy or metallic compound was checked, and of magnetic compounds only two oxides, whose O vacancies were 0.3 and 0.9 eV too high."}, "notes": ["It is in an antiferromagnetic supercell of 64 atoms that repeats every 9.7 Å.", "In the compound the chemical potential of V is at most its element's, and wherever it is lower, the vacancy costs less by as much.", "The remaining notes are on the crystal's structure and ground state.", "A real form can lie above another if it is made at high pressure or temperature. DFT can also misrank two forms, as r²SCAN puts rutile above anatase, and hcp Co above bcc.", "r²SCAN can give a metal moments that are too large, or that the real one lacks, and can choose the wrong order."], "caution": "The crystal's structure or ground state is in some doubt; see the notes after the results.", "structure": {"cell": {"a": 4.843}, "sites": [["V", "6c", 0.25, 0, 0.5], ["Al", "2a", 0, 0, 0]], "relaxed_in": "r²SCAN", "starting_structure": "a calculated one from the Materials Project"}, "values": {"formation_energy_with_its_atom_put_in_its_element_eV": 2.48, "the_same_with_no_atom_moved_eV": 2.62, "element_as": "bcc V (space group Im-3m)", "change_of_net_moment_muB": 3.2}, "ground_state": {"method": "r²SCAN", "program": "dft", "energy_above_hull_meV_per_atom": 96, "magnetic_order": "antiferromagnetic"}, "notes_on_the_results": {"notes": ["Relaxing moves the nearest atoms: 2 V by 0.11 Å inwards on average; 4 Al by under 0.01 Å on average.", "A learned potential (PET-OMat) gave DFT its first guess, and found no other low minimum by pushing the atoms around this vacancy.", "The remaining notes are on the crystal's structure and ground state.", "The crystal lies 96 meV per atom above another structure of this formula, one from our own calculations in space group Fm-3m.", "In its magnetic order, a distortion strains the crystal by up to 0.9% and shifts atoms by up to 0.06 Å, which is averaged out in the structure that is given."]}, "run_times": {"this_property": ["The learned potential PET-OMat, relaxations of a supercell with a vacancy (63 atoms, 1 defect position): 37 s on 16 vCPUs (AMD EPYC).", "r²SCAN relaxation in a fixed cell, 2 runs (3×3×3 k-mesh, spin-polarised): 2.3 min (64 atoms, 5 steps) and 3.9 min (63 atoms, 7 steps) on 16 vCPUs (AMD EPYC).", "r²SCAN single point, 2 runs (spin-polarised): 18 s (8 atoms, 1,568 k-points) and 1.9 min (63 atoms, 3×3×3 k-mesh) on 16 vCPUs (AMD EPYC).", "r²SCAN single point (8 atoms, 6×6×6 k-mesh, spin-polarised): 16 s on 4 vCPUs (AMD EPYC).", "r²SCAN single point (63 atoms, 196 k-points, spin-polarised): 4.6 min on 32 vCPUs (AMD EPYC).", "Together these used 4.9 vCPU-hours.", "Its runs, timed or not, include those on the perfect crystal, but not any shared ones behind its element's energy."]}}